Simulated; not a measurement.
{"formula": "RbNaIn4", "space_group": "P6/mmm", "property": "relaxed structure and formation energy", "method": {"name": "r²SCAN", "program": "dft", "known_error": "On alloys and other crystals with few anions or none in our tests, it missed measured formation enthalpies by 0.05 eV per atom and volumes by 1.5% on average. Its competing phases and elements may have used any of our builds. Put on one zero, their energies agreed within 0.13 meV per atom in nine of ten, but about one magnetic run in fifty ended in another state."}, "notes": ["A learned potential took the relaxation's first steps, and DFT finished it. No distortion of lower symmetry was looked for, except any that an order of spins or orbitals brings, so the crystal may be unstable against one.", "The hull is built from a list of measured and predicted phases of these elements, in the same method. Most of those were relaxed by a learned potential and then loosely by DFT, which in a few left the potential's cell as it was.", "The states at the Fermi level are averaged over about 0.1 eV.", "The formation energy is relative to bcc Rb, bcc Na and tetragonal In.", "Our list of phases has no other structure of this formula, so none was compared."], "structure": {"cell": {"a": 5.045, "c": 8.76}, "sites": [["Rb", "1a", 0, 0, 0], ["Na", "1b", 0, 0, 0.5], ["In", "4h", "1/3", "2/3", 0.3102]], "relaxed_in": "r²SCAN", "before_relaxation": {"source": "a guess, made by putting other elements into another crystal's structure, and relaxing or resizing it with learned potentials", "space_group": "P6/mmm", "cell": {"a": 5.02, "c": 8.777}, "sites": [["Rb", "1a", 0, 0, 0], ["Na", "1b", 0, 0, 0.5], ["In", "4h", "1/3", "2/3", 0.3155]]}}, "values": {"formation_energy_eV_per_atom": -0.252, "energy_above_hull_meV_per_atom": 19, "cohesive_energy_eV_per_atom": 2.16, "band_gap_eV": 0.0, "states_at_fermi_level_per_eV_per_atom": 0.31, "unenhanced_sommerfeld_coefficient_mJ_per_K2_per_mol_of_atoms": 0.73, "density_g_per_cm3": 4.88, "volume_Å3_per_atom": 32.18, "magnetic_order": "none", "dimensions_of_bonding": 3, "is_polar": false, "nearest_neighbours_Å": {"In–In": 2.91, "Na–In": 3.35, "Rb–In": 3.98}, "neighbours": {"Rb": "12 In at 3.98 Å and 2 Na at 4.38 Å", "Na": "12 In at 3.35 Å and 2 Rb at 4.38 Å", "In": "4 In (3 at 2.91 and 1 at 3.32 Å), 3 Na at 3.35 Å and 3 Rb at 3.98 Å"}, "lowest_mixture_of_other_formulas": [{"formula": "RbNa3In9", "space_group": "Cmce", "share_of_atoms": 0.722, "formation_energy_eV_per_atom": -0.27, "structure_is_by_analogy": true}, {"formula": "Rb2In3", "space_group": "I4/mmm", "share_of_atoms": 0.278, "formation_energy_eV_per_atom": -0.273, "structure_is_from": "the Materials Project"}], "energy_above_that_mixture_meV_per_atom": 19}, "notes_on_the_results": {"notes": ["The relaxed crystal is itself among the listed phases, one built by analogy with a form of RbNaHg₄.", "No moments survive from a start with parallel spins."]}, "run_times": {"relaxation_and_ground_state": ["The learned potential PET-MAD, first guess at the structure, which DFT may not use (6 atoms): 10 s on 4 vCPUs (AMD EPYC).", "r²SCAN single point, 4 runs (6 atoms): from 7 s (196 k-points, light settings) to 12 s (600 k-points) on 4 vCPUs (Intel Xeon), summing to 38 s.", "r²SCAN relaxation (6 atoms, 320 k-points, 5 steps): 16 s on 4 vCPUs (Intel Xeon).", "r²SCAN single point with band energies (6 atoms, 320 k-points, bands at 125 k-points): 12 s on 4 vCPUs (Intel Xeon).", "Together these used 5.1 vCPU-minutes."]}}